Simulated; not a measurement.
{"formula": "Ag2ZnO2", "space_group": "P4_32_12", "property": "band gap under pressure", "method": {"name": "r²SCAN, from cells of slightly less and more volume with the shape and atoms relaxed, at 0 K", "program": "dft", "known_error": "In our tests of r²SCAN on nine mostly stiff crystals without moments, the gap's dE/d ln V was on average 1.0 eV from the measured one and its dE/dP 7 meV per GPa, though a soft crystal's error per GPa can be many times that."}, "notes": ["The remaining notes are on the crystal's structure and ground state.", "r²SCAN puts Cu's and Ag's filled d levels too high, so such a compound's gap is typically 0.8 to 1.5 eV too narrow, and can close."], "values": {"gap_slope_with_pressure_meV_per_GPa": 16.2, "gap_slope_with_log_volume_eV": -1.65, "least_direct_gap_slope_with_log_volume_eV": -1.65, "hydrostatic_bulk_modulus_GPa": 102}, "structure": {"cell": {"a": 5.957, "c": 7.966}, "sites": [["Ag", "8b", 0.0033, 0.2549, 0.1238], ["Zn", "4a", 0.7873, 0.7873, 0], ["O", "8b", 0.118, 0.7553, 0.0434]], "relaxed_in": "r²SCAN", "starting_structure": "a guess, made by putting other elements into another crystal's structure, and relaxing or resizing it with learned potentials"}, "ground_state": {"method": "r²SCAN", "program": "dft", "energy_above_hull_meV_per_atom": 12, "band_gap_eV": 0.53, "magnetic_order": "none"}, "notes_on_the_results": {"notes": ["With 2% less and more volume (steps of 0.02 in ln V), and the shape and atoms relaxed, the pressure changes by +2.10 and −1.98 GPa, which is a bulk modulus of 102 GPa. Each 1% of volume changes a by 0.52% and c by −0.04%.", "The r²SCAN gap changes by +33 meV when squeezed and by −33 meV when stretched, so dE/d ln V is −1.65 eV and dE/dP is 16.2 meV per GPa.", "The gap stays direct, so the least direct gap has nearly the same slope."]}, "run_times": {"this_property": ["r²SCAN relaxation in a fixed cell, 7 runs (20 atoms, 150 k-points): from 14 s (1 step) to 79 s (4 steps) on 16 vCPUs, summing to 3.7 min.", "r²SCAN single point with band energies, 3 runs (20 atoms, bands at 15 k-points): from 33 s to 36 s (both of those: 96 k-points) on 4 vCPUs (Intel Xeon), summing to 1.7 min.", "Together these used 67 vCPU-minutes."]}}